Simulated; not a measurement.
{"series": "Asymmetric high-angle grain boundaries in MoSi2 (C11b)", "what_changes": "the misorientation and the plane, drawn at random from those that fit a small cell, and not from a real film's", "about": "These values are gathered from the members' own records, and the series may have further members that aren't given here. A pair of members is compared in the methods that have both. The methods disagree on it if two put it in opposite orders, each by more than any stated margin, and it's otherwise too close to tell if one is within that margin. Signs are counted likewise. A percentage is null where the mean size is within the margin. Agreement between methods doesn't show that they're right.", "quantities": [{"quantity": "the specific resistance at 300 K, in fΩ m²", "methods_and_checks": ["Plane-wave DFT, of one flat boundary in a small repeat, which r²SCAN relaxed from learned potentials' proposals. A resistance is from the Landauer transmission, and leaves out the perfect crystals' ballistic one. We found no usable measurement of the resistance of a boundary or fault in such a compound. On elemental metals' clean boundaries this method missed its lab check, as in earlier studies, since real polycrystals resisted up to several times as much. These energies haven't been compared with measurements."], "members": [{"member": "asymmetric 39° boundary (2 -1 2)/(3 -7 14)", "note": "Fewer than two of the independent searches ended on a form that r²SCAN puts within 0.03 J/m² of this one, so a lower one may well exist. In r²SCAN another form, within 0.04 J/m² of this one, resists 29% more. In r²SCAN, PBEsol and LAK: a crystal has few channels. ", "r²SCAN": 21.5, "PBEsol": 19.1, "LAK": 24.2}, {"member": "asymmetric 45° boundary (-3 0 -1)/(5 -3 4)", "note": "This conductor has so few channels that over a quarter find none across the boundary at the same wavevector of this repeat. A boundary with no short repeat may resist quite differently. In r²SCAN another form, within 0.02 J/m² of this one, resists 18% more. In r²SCAN, PBEsol and LAK: a crystal has few channels. ", "r²SCAN": 31.3, "PBEsol": 27.1, "LAK": 35.3}, {"member": "asymmetric 47° boundary (-3 7 -6)/(-3 1 -6)", "note": "Fewer than two of the independent searches ended on a form that r²SCAN puts within 0.03 J/m² of this one, so a lower one may well exist. In r²SCAN, PBEsol and LAK: a crystal has few channels. ", "r²SCAN": 32.3, "PBEsol": 26.6, "LAK": 38.8}, {"member": "asymmetric 50° boundary (-3 0 1)/(-5 -1 8)", "note": "This conductor has so few channels that over a quarter find none across the boundary at the same wavevector of this repeat. A boundary with no short repeat may resist quite differently. In r²SCAN another form, within 0.02 J/m² of this one, resists 8% less. In r²SCAN, PBEsol and LAK: a crystal has few channels. ", "r²SCAN": 53.9, "PBEsol": 38.5, "LAK": 73.9}, {"member": "asymmetric 56° boundary (-1 1 -10)/(1 0 1)", "note": "In r²SCAN another form, within 0.02 J/m² of this one, resists 127% more. In r²SCAN, PBEsol and LAK: a crystal has few channels. ", "r²SCAN": 22.5, "PBEsol": 18.2, "LAK": 28.6}, {"member": "asymmetric 59° boundary (-9 3 4)/(7 -1 -16)", "note": "This conductor has so few channels that over a quarter find none across the boundary at the same wavevector of this repeat. A boundary with no short repeat may resist quite differently. In r²SCAN another form, within 0.02 J/m² of this one, resists 67% more. In r²SCAN, PBEsol and LAK: a crystal has few channels. ", "r²SCAN": 20.9, "PBEsol": 17.8, "LAK": 25.6}, {"member": "asymmetric 60° boundary (-9 3 4)/(-5 -1 20)", "note": "Fewer than two of the independent searches ended on a form that r²SCAN puts within 0.03 J/m² of this one, so a lower one may well exist. This conductor has so few channels that over a quarter find none across the boundary at the same wavevector of this repeat. A boundary with no short repeat may resist quite differently. In r²SCAN another form, within 0.04 J/m² of this one, resists 19% more. In r²SCAN, PBEsol and LAK: a crystal has few channels. In LAK: the sum over k-points may be over 5% off.", "r²SCAN": 21.0, "PBEsol": 18.5, "LAK": 26.2}, {"member": "asymmetric 64° boundary (7 -5 10)/(3 -1 22)", "note": "In r²SCAN, PBEsol and LAK: a crystal has few channels. ", "r²SCAN": 19.4, "PBEsol": 18.5, "LAK": 21.1}, {"member": "asymmetric 65° boundary (-1 1 -8)/(7 1 2)", "note": "In r²SCAN another form, within 0.01 J/m² of this one, resists 48% less. In r²SCAN, PBEsol and LAK: a crystal has few channels. ", "r²SCAN": 40.9, "PBEsol": 32.3, "LAK": 52.1}, {"member": "asymmetric 67° boundary (-4 7 -1)/(1 -6 13)", "note": "In r²SCAN another form, within 0.04 J/m² of this one, resists 50% less. In r²SCAN, PBEsol and LAK: a crystal has few channels. ", "r²SCAN": 68.2, "PBEsol": 47.0, "LAK": 106.0}, {"member": "asymmetric 70° boundary (1 -1 0)/(5 -1 -12)", "note": "In r²SCAN, PBEsol and LAK: a crystal has few channels. ", "r²SCAN": 12.9, "PBEsol": 12.0, "LAK": 14.4}, {"member": "asymmetric 83° boundary (1 0 -1)/(-3 3 -2)", "note": "This conductor has so few channels that over a quarter find none across the boundary at the same wavevector of this repeat. A boundary with no short repeat may resist quite differently. In r²SCAN, PBEsol and LAK: a crystal has few channels. ", "r²SCAN": 36.6, "PBEsol": 31.7, "LAK": 44.7}, {"member": "asymmetric 88° boundary (9 2 -1)/(-4 3 -19)", "note": "In r²SCAN another form, within 0.03 J/m² of this one, resists 11% more. In r²SCAN, PBEsol and LAK: a crystal has few channels. ", "r²SCAN": 22.6, "PBEsol": 19.7, "LAK": 28.8}, {"member": "asymmetric 91° boundary (9 -1 2)/(0 1 -5)", "note": "In r²SCAN, PBEsol and LAK: a crystal has few channels. ", "r²SCAN": 22.2, "PBEsol": 18.9, "LAK": 25.3}], "agreement": {"margin": 7.0, "all methods": {"on_each_member's_sign": {"agree": 14, "disagree": 0}, "on_each_pair's_order": {"agree": 54, "disagree": 0, "too_close_to_tell": 37}}, "PBEsol against r²SCAN": {"on_each_member's_sign": {"agree": 14, "disagree": 0}, "on_each_pair's_order": {"agree": 56, "disagree": 0, "too_close_to_tell": 35}, "mean_difference": -5.74, "mean_absolute_difference_as_percent_of_the_mean_size": 18.8, "mean_absolute_difference_in_changes_between_members_as_percent_of_their_mean_size": 35.1}, "LAK against r²SCAN": {"on_each_member's_sign": {"agree": 14, "disagree": 0}, "on_each_pair's_order": {"agree": 63, "disagree": 0, "too_close_to_tell": 28}, "mean_difference": 8.49, "mean_absolute_difference_as_percent_of_the_mean_size": 27.9, "mean_absolute_difference_in_changes_between_members_as_percent_of_their_mean_size": 54.6}}}, {"quantity": "the energy, in J/m²", "methods_and_checks": ["Plane-wave DFT, of one flat boundary in a small repeat, which r²SCAN relaxed from learned potentials' proposals. A resistance is from the Landauer transmission, and leaves out the perfect crystals' ballistic one. We found no usable measurement of the resistance of a boundary or fault in such a compound. On elemental metals' clean boundaries this method missed its lab check, as in earlier studies, since real polycrystals resisted up to several times as much. These energies haven't been compared with measurements."], "members": [{"member": "asymmetric 39° boundary (2 -1 2)/(3 -7 14)", "note": "Fewer than two of the independent searches ended on a form that r²SCAN puts within 0.03 J/m² of this one, so a lower one may well exist. In r²SCAN another form, within 0.04 J/m² of this one, resists 29% more. In r²SCAN, PBEsol and LAK: a crystal has few channels. ", "r²SCAN": 2.39, "PBEsol": 2.42, "RPBE": 2.17}, {"member": "asymmetric 45° boundary (-3 0 -1)/(5 -3 4)", "note": "This conductor has so few channels that over a quarter find none across the boundary at the same wavevector of this repeat. A boundary with no short repeat may resist quite differently. In r²SCAN another form, within 0.02 J/m² of this one, resists 18% more. In r²SCAN, PBEsol and LAK: a crystal has few channels. ", "r²SCAN": 2.04, "PBEsol": 2.07, "RPBE": 1.84}, {"member": "asymmetric 47° boundary (-3 7 -6)/(-3 1 -6)", "note": "Fewer than two of the independent searches ended on a form that r²SCAN puts within 0.03 J/m² of this one, so a lower one may well exist. In r²SCAN, PBEsol and LAK: a crystal has few channels. ", "r²SCAN": 2.25, "PBEsol": 2.24, "RPBE": 2.01}, {"member": "asymmetric 50° boundary (-3 0 1)/(-5 -1 8)", "note": "This conductor has so few channels that over a quarter find none across the boundary at the same wavevector of this repeat. A boundary with no short repeat may resist quite differently. In r²SCAN another form, within 0.02 J/m² of this one, resists 8% less. In r²SCAN, PBEsol and LAK: a crystal has few channels. ", "r²SCAN": 2.33, "PBEsol": 2.39, "RPBE": 2.12}, {"member": "asymmetric 56° boundary (-1 1 -10)/(1 0 1)", "note": "In r²SCAN another form, within 0.02 J/m² of this one, resists 127% more. In r²SCAN, PBEsol and LAK: a crystal has few channels. ", "r²SCAN": 2.44, "PBEsol": 2.46, "RPBE": 2.2}, {"member": "asymmetric 59° boundary (-9 3 4)/(7 -1 -16)", "note": "This conductor has so few channels that over a quarter find none across the boundary at the same wavevector of this repeat. A boundary with no short repeat may resist quite differently. In r²SCAN another form, within 0.02 J/m² of this one, resists 67% more. In r²SCAN, PBEsol and LAK: a crystal has few channels. ", "r²SCAN": 2.32, "PBEsol": 2.33, "RPBE": 2.1}, {"member": "asymmetric 60° boundary (-9 3 4)/(-5 -1 20)", "note": "Fewer than two of the independent searches ended on a form that r²SCAN puts within 0.03 J/m² of this one, so a lower one may well exist. This conductor has so few channels that over a quarter find none across the boundary at the same wavevector of this repeat. A boundary with no short repeat may resist quite differently. In r²SCAN another form, within 0.04 J/m² of this one, resists 19% more. In r²SCAN, PBEsol and LAK: a crystal has few channels. In LAK: the sum over k-points may be over 5% off.", "r²SCAN": 1.73, "PBEsol": 1.69, "RPBE": 1.52}, {"member": "asymmetric 64° boundary (7 -5 10)/(3 -1 22)", "note": "In r²SCAN, PBEsol and LAK: a crystal has few channels. ", "r²SCAN": 2.33, "PBEsol": 2.35, "RPBE": 2.1}, {"member": "asymmetric 65° boundary (-1 1 -8)/(7 1 2)", "note": "In r²SCAN another form, within 0.01 J/m² of this one, resists 48% less. In r²SCAN, PBEsol and LAK: a crystal has few channels. ", "r²SCAN": 2.24, "PBEsol": 2.31, "RPBE": 2.04}, {"member": "asymmetric 67° boundary (-4 7 -1)/(1 -6 13)", "note": "In r²SCAN another form, within 0.04 J/m² of this one, resists 50% less. In r²SCAN, PBEsol and LAK: a crystal has few channels. ", "r²SCAN": 2.18, "PBEsol": 2.18, "RPBE": 1.97}, {"member": "asymmetric 70° boundary (1 -1 0)/(5 -1 -12)", "note": "In r²SCAN, PBEsol and LAK: a crystal has few channels. ", "r²SCAN": 1.78, "PBEsol": 1.73, "RPBE": 1.58}, {"member": "asymmetric 83° boundary (1 0 -1)/(-3 3 -2)", "note": "This conductor has so few channels that over a quarter find none across the boundary at the same wavevector of this repeat. A boundary with no short repeat may resist quite differently. In r²SCAN, PBEsol and LAK: a crystal has few channels. ", "r²SCAN": 1.84, "PBEsol": 1.83, "RPBE": 1.65}, {"member": "asymmetric 88° boundary (9 2 -1)/(-4 3 -19)", "note": "In r²SCAN another form, within 0.03 J/m² of this one, resists 11% more. In r²SCAN, PBEsol and LAK: a crystal has few channels. ", "r²SCAN": 2.22, "PBEsol": 2.24, "RPBE": 2.01}, {"member": "asymmetric 91° boundary (9 -1 2)/(0 1 -5)", "note": "In r²SCAN, PBEsol and LAK: a crystal has few channels. ", "r²SCAN": 2.23, "PBEsol": 2.24, "RPBE": 2.01}], "agreement": {"margin": 0.03, "all methods": {"on_each_member's_sign": {"agree": 14, "disagree": 0}, "on_each_pair's_order": {"agree": 79, "disagree": 0, "too_close_to_tell": 12}}, "PBEsol against r²SCAN": {"on_each_member's_sign": {"agree": 14, "disagree": 0}, "on_each_pair's_order": {"agree": 80, "disagree": 0, "too_close_to_tell": 11}, "mean_difference": 0.0114, "mean_absolute_difference_as_percent_of_the_mean_size": 1.3, "mean_absolute_difference_in_changes_between_members_as_percent_of_their_mean_size": 14.8}, "RPBE against r²SCAN": {"on_each_member's_sign": {"agree": 14, "disagree": 0}, "on_each_pair's_order": {"agree": 81, "disagree": 0, "too_close_to_tell": 10}, "mean_difference": -0.214, "mean_absolute_difference_as_percent_of_the_mean_size": 9.9, "mean_absolute_difference_in_changes_between_members_as_percent_of_their_mean_size": 6.8}}}]}